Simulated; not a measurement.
{"material": "amorphous Nb₂O₅", "defect": "F in place of O", "method": "These results are calculated by density functional theory, in the hybrid HSE06 unless a key names another functional. The film is modelled by 6 periodic cells, with no surface, which were chosen from 8 for a low energy and a wide gap. First the learned potential PET-MAD-S 1.6 quenched them from the melt at about 60 K/ps, with springs to keep hot anions from pairing. r²SCAN then aged each by keeping whichever of over 100 local disturbances lowered it, and r²SCAN+rVV10 relaxed it to zero stress. Plain r²SCAN then relaxed its atoms once more. Each site is a random O atom of a cell. The film only relaxes about the defect, and isn't melted or annealed with it, so an impurity that was there during growth may be bonded otherwise. Our plane-wave PAW DFT code relaxed each charge at fixed volume and spin, first in r²SCAN (500 eV) from distorted starts and from the neighbouring charges' structures, and then in HSE06 (450 eV) from the best of those, at Γ. Spin–orbit coupling and zero-point motion are left out. Charged cells have Kumagai and Oba's correction, and vertical levels that of Gake et al., both in our own code, with the film's dielectric constants from perturbation theory in r²SCAN, at Γ in one to three of its cells.", "known_error": "In our tests, mostly on vacancies, H and main-group guests in oxides and nitrides, a site's thermodynamic level in HSE06 moved by 0.05 eV in VASP at the same structures (root mean square), by 0.2 in a cell four times as large, and by 0.2 with 60% more starts, which moved a mean of six sites by 0.1. Most hardly moved, and a few by 1 eV or more. Those starts moved HSE06's vertical levels by 0.4 eV, and formation energies in both HSE06 and r²SCAN by 0.2, apart from two sites in Si₃N₄. Where we compared them, HSE06's gaps of such cells lay from about 1.5 eV under measured ones (SiO₂ and AlN) to about 1 over (Nb₂O₅), so whether a level near an edge is in a real film's gap isn't settled.", "check_against_measurements": "In HSE06, eleven vertical levels in amorphous oxides were 0.9 eV from measured absorption, photoemission and detrapping energies (root mean square), which misses our bar of 0.6, though an absorption also has the attraction that these leave out. The error in a change was 1.2 eV, against 2.1 for predicting none. HSE06's thermodynamic levels in two silicate glasses failed against redox potentials in melts: under 80% of pairs were in order, and changes were worse than predicting none. A melt compensates each charge and these cells don't, and the errors follow the defect's charge, by about 1 eV for each unit.", "warnings": ["Some of these results are doubtful; see the notes after them."], "definitions": "A level is the Fermi level at which two relaxed charges are equal in energy, whatever barrier lies between them. A vertical level keeps the atoms of its first charge, and has no attraction between electron and hole. Each method's edges are its own highest filled and lowest empty levels of the same cell with nothing added. They can be tail states, and they and the film's own traps can lie on the miscoordinated atoms that a fast quench leaves. U is the level at which a charge gains an electron less that at which it loses one. It is given only at sites where every carrier is on or beside the defect, so its mean needn't be the difference of the mean levels. A carrier counts as spread if under about half of it lies in a sphere of 15 atoms' volume. So small a cell can't hold a shallow, hydrogen-like state. A state with no unpaired electron is spin-restricted. Each method has its own state of each charge, which is the lowest that it found, except that one with a spread carrier has to be 0.7 eV lower to count, and one with a carrier trapped elsewhere 0.5 eV. Charges that weren't tried can be lower, as the film itself can trap further carriers. A bond is any contact within 0.45 Å of the covalent radii's sum that no third atom bridges at over 80°. Formation energies have the Fermi level at the method's own valence edge, and exchange atoms with F₂ molecules and O₂ molecules. They leave out what the glass itself gained, where undoing the defect shows a gain.", "charges_tried": ["+1", "0", "−1"], "sites": 6, "levels": [{"charges": "+1/0", "above_valence_edge_in_hse06_ev": {"mean": 3.93, "standard_deviation": 0.18, "sites": 6}, "below_conduction_edge_in_hse06_ev": {"mean": 0.38, "standard_deviation": 0.13, "sites": 6}, "above_valence_edge_by_site_in_hse06_ev": [3.8, 3.87, 4.18, 3.84, 4.14, 3.75], "above_valence_edge_where_all_carriers_are_on_or_beside_the_defect_in_hse06_ev": {"mean": 3.99, "standard_deviation": 0.2, "sites": 4}, "above_valence_edge_in_r2scan_ev": {"mean": 3.1, "standard_deviation": 0.1, "sites": 6}, "notes_on_hse06": ["At 4 of the 6 sites the spin changes on the atoms beside the F, and hardly on the F itself.", "At 2 of the 6 sites a carrier lies mainly on the film's atoms beyond the defect's first neighbours at charge 0, in a trap that the film has anyway or that the defect made."]}, {"charges": "0/−1", "above_valence_edge_in_hse06_ev": {"mean": 3.92, "standard_deviation": 0.11, "sites": 6}, "below_conduction_edge_in_hse06_ev": {"mean": 0.39, "standard_deviation": 0.16, "sites": 6}, "above_valence_edge_by_site_in_hse06_ev": [4.11, 3.95, 3.9, 3.78, 3.85, 3.92], "above_valence_edge_where_all_carriers_are_on_or_beside_the_defect_in_hse06_ev": {"mean": 3.94, "standard_deviation": 0.24, "sites": 2}, "above_valence_edge_in_r2scan_ev": {"mean": 3.15, "standard_deviation": 0.13, "sites": 5}, "notes_on_hse06": ["At 2 of the 6 sites the spin changes on the atoms beside the F, and hardly on the F itself.", "At 2 of the 6 sites a carrier lies mainly on the film's atoms beyond the defect's first neighbours at charge 0 and −1, in a trap that the film has anyway or that the defect made.", "At 2 of the 6 sites a carrier lies mainly on the film's atoms beyond the defect's first neighbours at charge −1, in a trap that the film has anyway or that the defect made."]}, {"charges": "+1/−1", "above_valence_edge_in_hse06_ev": {"mean": 3.92, "standard_deviation": 0.09, "sites": 6}, "below_conduction_edge_in_hse06_ev": {"mean": 0.39, "standard_deviation": 0.09, "sites": 6}, "above_valence_edge_by_site_in_hse06_ev": [3.96, 3.91, 4.04, 3.81, 3.99, 3.84], "above_valence_edge_where_all_carriers_are_on_or_beside_the_defect_in_hse06_ev": {"mean": 3.88, "standard_deviation": 0.1, "sites": 2}, "above_valence_edge_in_r2scan_ev": {"mean": 3.14, "standard_deviation": 0.05, "sites": 5}, "notes_on_hse06": ["At 4 of the 6 sites a carrier lies mainly on the film's atoms beyond the defect's first neighbours at charge −1, in a trap that the film has anyway or that the defect made."]}], "vertical_levels": [{"from_charge": "0", "to_charge": "+1", "above_valence_edge_in_hse06_ev": {"mean": 2.95, "standard_deviation": 0.46, "sites": 4}, "below_conduction_edge_in_hse06_ev": {"mean": 1.38, "standard_deviation": 0.39, "sites": 4}, "above_valence_edge_by_site_in_hse06_ev": [2.61, null, 3.32, 2.5, 3.37, null], "notes_on_hse06": ["At 2 of the 6 sites there is no value, as a carrier lay away from the defect, the orbital nearest the gap wasn't the defect's, the changed state wasn't found on it, or a calculation failed. The mean leaves such sites out."]}, {"from_charge": "−1", "to_charge": "0", "above_valence_edge_in_hse06_ev": {"mean": 3.01, "standard_deviation": 0.27, "sites": 2}, "below_conduction_edge_in_hse06_ev": {"mean": 1.26, "standard_deviation": 0.32, "sites": 2}, "above_valence_edge_by_site_in_hse06_ev": [3.19, null, null, 2.82, null, null], "notes_on_hse06": ["At 4 of the 6 sites there is no value, as a carrier lay away from the defect, the orbital nearest the gap wasn't the defect's, the changed state wasn't found on it, or a calculation failed. The mean leaves such sites out."]}], "u_by_charge_in_hse06_ev": {"0": {"mean": 0.12, "standard_deviation": 0.27, "sites": 2}}, "states_in_hse06": [{"charge": "+1", "sites_where_it_is_the_lowest_of_the_charges_tried_somewhere_in_the_gap": 6, "sites_by_unpaired_electrons": {"0": 6}, "bonds_of_the_added_F": {"Nb": {"mean_number": 1.8, "mean_length_angstrom": 2.08}}, "formation_energy_in_hse06_ev": {"mean": -3.99, "standard_deviation": 0.39, "sites": 6}, "formation_energy_in_r2scan_ev": {"mean": -3.28, "standard_deviation": 0.26, "sites": 6}}, {"charge": "0", "sites_by_where_its_carriers_lie": {"on or beside the defect": 4, "some trapped elsewhere in the film": 2}, "sites_where_it_is_the_lowest_of_the_charges_tried_somewhere_in_the_gap": 3, "sites_by_unpaired_electrons": {"1": 6}, "sites_by_element_with_most_spin": {"Nb": 6}, "the_guests_spin_and_bonds_are_of": "the 4 of these sites with no carrier elsewhere", "spin_on_the_added_F_where_the_state_has_unpaired_electrons": {"mean": 0.03, "standard_deviation": 0.01, "sites": 4}, "bonds_of_the_added_F": {"Nb": {"mean_number": 2.0, "mean_length_angstrom": 2.09}}, "formation_energy_in_hse06_ev": {"mean": -0.06, "standard_deviation": 0.32, "sites": 6}, "formation_energy_in_r2scan_ev": {"mean": -0.17, "standard_deviation": 0.24, "sites": 6}}, {"charge": "−1", "sites_by_where_its_carriers_lie": {"some trapped elsewhere in the film": 4, "on or beside the defect": 2}, "sites_where_it_is_the_lowest_of_the_charges_tried_somewhere_in_the_gap": 6, "sites_by_unpaired_electrons": {"2": 4, "0": 2}, "sites_by_element_with_most_spin": {"Nb": 4}, "the_guests_spin_and_bonds_are_of": "the 2 of these sites with no carrier elsewhere", "spin_on_the_added_F_where_the_state_has_unpaired_electrons": {"mean": 0.08, "standard_deviation": 0.01, "sites": 2}, "bonds_of_the_added_F": {"Nb": {"mean_number": 2.0, "mean_length_angstrom": 2.06}}, "formation_energy_in_hse06_ev": {"mean": 3.86, "standard_deviation": 0.3, "sites": 6}, "formation_energy_in_r2scan_ev": {"mean": 2.95, "standard_deviation": 0.19, "sites": 5}}], "film": {"cells": 6, "atoms_in_a_cell": {"Nb": 30, "O": 75}, "atoms_of_all_its_cells_by_number_of_bonds_in_r2scan": {"Nb": {"4": 2, "5": 55, "6": 112, "7": 11}, "O": {"1": 3, "2": 316, "3": 127, "4": 4}}, "density_in_r2scan_rvv10_g_per_cm3": 4.32, "static_dielectric_constant_in_r2scan": 28.46, "electronic_dielectric_constant_in_r2scan": 4.97, "gap_in_hse06_ev": 4.31, "gap_in_r2scan_ev": 3.21, "cells_found_to_trap_one_hole_stably_with_nothing_added_in_hse06": "6 of 6", "level_of_that_hole_above_valence_edge_in_hse06_ev": {"mean": 1.13, "standard_deviation": 0.15, "sites": 6}, "cells_found_to_trap_one_electron_stably_with_nothing_added_in_hse06": "6 of 6", "level_of_that_electron_above_valence_edge_in_hse06_ev": {"mean": 3.94, "standard_deviation": 0.12, "sites": 6}}, "notes_on_the_results": {"warnings": ["A later check found that this learned potential's quench tends to leave Nb₂O₅ too open. We haven't tested how that affects the defects."]}, "run_times": ["a batch of r²SCAN relaxations in our DFT code, 84 runs (105 atoms): 14 to 724 s each on 16 vCPUs (AMD EPYC, Intel Xeon).", "a batch of HSE06 relaxations in our DFT code, 39 runs (2 to 105 atoms): 12 to 1,548 s each on 16 vCPUs (AMD EPYC, Intel Xeon).", "a batch of HSE06 single points in our DFT code, 4 runs (105 atoms): 36 to 176 s each on 16 vCPUs (AMD EPYC)."]}